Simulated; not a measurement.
{"formula": "Bi2ZnO4", "space_group": "C2/m", "property": "orbital make-up of the electronic states", "method": {"name": "r²SCAN, with Löwdin's projections of the states", "program": "our DFT code", "known_error": "In our tests on 61 crystals, our DFT code and VASP agreed within 0.05 eV on a centre and 1 point on a share nine times in ten, but another choice of orbitals often changes a share by 10 to 60% of itself, and typically moves a centre by 0.1 eV, or by 0.3 for an early metal's d and 0.7 for a metal's p."}, "notes": ["Our DFT code projects the states on free atoms' orbitals, made orthogonal by Löwdin's method, and our own script averages over energy, so counts and shares are approximate.", "A shell's centre is the mean energy of the middle 80% of its filled states, over all its element's atoms, and its marks are the means around their 10% and 90% points. Its count includes its share of the bonds, so a formally empty shell has one too.", "What a shell has below the lowest energy that is counted, as in the 2s bands of N, O and F, is left out, so its count can be short.", "In our tests against measurement (in arXiv:1505.05245 and arXiv:2007.11150), r²SCAN put the d states of Zn and Cd 1.6 to 3.2 eV too high.", "Energies are from the valence-band top, and states are counted down to −12 eV, or −17 for Bi 6s and Zn 3d. A shell may have gaps between its marks, so its centre is a mean and needn't be a level. Weight in a distant band can pull a mark far out, and the centre too.", "The shares of the highest filled and the lowest empty state are means over any states that are degenerate with them. Those within 0.3 eV can differ, since a flatter band nearby can outweigh that state.", "The rest of the states lies in shells that aren't named, such as most elements' outer s, or in no orbital, as between the atoms. Most metals' empty p shells aren't projected on, so their neighbours' counts and shares take in part of that weight.", "These states are calculated without spin–orbit coupling, which would split Bi 6p.", "The remaining notes are on the crystal's structure and ground state.", "The gap of an oxide of Zn, Cd, In or tetravalent Sn in r²SCAN is often half the real one."], "caution": "The crystal's structure or ground state is in some doubt; see the notes after the results.", "values": {"filled_shells": {"Bi 6s": {"electrons_per_atom": 1.7, "centre_eV": -8.62, "lower_mark_eV": -10.0, "upper_mark_eV": -1.3}, "Bi 6p": {"electrons_per_atom": 1.5, "centre_eV": -3.6, "lower_mark_eV": -5.7, "upper_mark_eV": -1.3}, "Zn 3d": {"electrons_per_atom": 9.9, "centre_eV": -4.92, "lower_mark_eV": -5.7, "upper_mark_eV": -3.1}, "O 2p": {"electrons_per_atom": 5.1, "centre_eV": -2.75, "lower_mark_eV": -5.9, "upper_mark_eV": -0.8}}, "shares_within_0.3_eV_of_the_valence_band_top_percent": {"O 2p": 74, "Bi 6s": 10, "Zn 3d": 9, "Bi 6p": 5, "the rest": 2}, "shares_within_0.3_eV_of_the_conduction_band_bottom_percent": {"Bi 6p": 57, "O 2p": 18, "Bi 6s": 11, "the rest": 14}, "shares_of_the_highest_filled_state_percent": {"O 2p": 75, "Bi 6s": 11, "Zn 3d": 9, "Bi 6p": 4, "the rest": 2}, "shares_of_the_lowest_empty_state_percent": {"Bi 6p": 56, "O 2p": 18, "Bi 6s": 13, "Zn 3d": 1, "the rest": 12}}, "structure": {"cell": {"a": 10.321, "b": 3.416, "c": 6.657, "beta": 116.09}, "sites": [["Bi", "4i", 0.2024, 0, 0.7278], ["Zn", "2a", 0, 0, 0], ["O", "4i", 0.1691, 0, 0.2997], ["O", "4i", 0.376, 0, 0.0575]], "relaxed_in": "r²SCAN", "starting_structure": "a calculated one from the Materials Project"}, "ground_state": {"method": "r²SCAN", "program": "our DFT code", "energy_above_hull_meV_per_atom": 61, "magnetic_order": "none"}, "notes_on_the_results": {"notes": ["The remaining notes are on the crystal's structure and ground state.", "The crystal's relaxation began in space group P-1 with 14 atoms in the primitive cell, and ended within 0.03 Å of the higher symmetry of space group C2/m.", "Another structure of this formula, one built by analogy with a form of ZnSb₂O₄, in space group P4_2/mbc, lies 12 meV per atom below the crystal."]}, "run_times": {"this_property": ["Our DFT code, r²SCAN single point with density of states (7 atoms, 8×8×8 k-mesh, 18×18×18 k-mesh for the density of states): 31 s on 16 vCPUs (AMD EPYC)."]}}